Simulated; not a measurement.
{"formula": "Co2Ni5Pd4", "space_group": "C2/m", "property": "orbital make-up of the electronic states", "method": {"name": "r²SCAN, with Löwdin's projections of the states", "program": "our DFT code", "known_error": "In our tests on 61 crystals, our DFT code and VASP agreed within 0.05 eV on a centre and 1 point on a share nine times in ten, but another choice of orbitals often changes a share by 10 to 60% of itself, and typically moves a centre by 0.1 eV, or by 0.3 for an early metal's d and 0.7 for a metal's p."}, "notes": ["Our DFT code projects the states on free atoms' orbitals, made orthogonal by Löwdin's method, and our own script averages over energy, so counts and shares are approximate.", "A shell's centre is the mean energy of the middle 80% of its filled states, over all its element's atoms, and its marks are the means around their 10% and 90% points. Its count includes its share of the bonds, so a formally empty shell has one too.", "Energies are from the Fermi level, and states are counted down to −12 eV. A shell may have gaps between its marks, so its centre is a mean and needn't be a level. Weight in a distant band can pull a mark far out, and the centre too.", "Densities of states are of both spins, and are converged to about 5%, except beside narrow peaks and in dips. Those at the Fermi level are averaged over about 0.1 eV, so beside a steep edge they take in its tail.", "The rest of the states lies in shells that aren't named, such as most elements' outer s, or in no orbital, as between the atoms. Most metals' empty p shells aren't projected on, so their neighbours' counts and shares take in part of that weight.", "The remaining notes are on the crystal's structure and ground state.", "r²SCAN puts the magnetic metals Cr, Fe and Co too low in energy beside many of their compounds, so one that has been made can seem unstable, most of all where that element is among its competing phases.", "r²SCAN can give a metal moments that are too large, or that the real one lacks, and can choose the wrong order."], "values": {"filled_shells": {"Co 3d": {"electrons_per_atom": 7.6, "centre_eV": -2.98, "lower_mark_eV": -5.0, "upper_mark_eV": -0.8}, "Ni 3d": {"electrons_per_atom": 8.8, "centre_eV": -2.11, "lower_mark_eV": -4.2, "upper_mark_eV": -0.7}, "Pd 4d": {"electrons_per_atom": 9.3, "centre_eV": -3.38, "lower_mark_eV": -5.3, "upper_mark_eV": -1.1}}, "states_at_the_fermi_level_per_eV_per_atom": 0.9, "mean_states_per_eV_per_atom_in_ranges_from_the_fermi_level": {"−1.5 to 0 eV": 1.6, "−0.3 to 0 eV": 0.87, "0 to 0.3 eV": 0.92, "0 to 1.5 eV": 0.73}, "shares_at_the_fermi_level_percent": {"Ni 3d": 47, "Co 3d": 23, "Pd 4d": 19, "the rest": 12}, "states_at_the_fermi_level_per_eV_per_atom_of_its_element": {"Co 3d": 1.12, "Ni 3d": 0.93, "Pd 4d": 0.47}}, "structure": {"cell": {"a": 13.089, "b": 3.686, "c": 5.84, "beta": 105.86}, "sites": [["Co", "4i", 0.0836, 0, 0.4486], ["Ni", "2a", 0, 0, 0], ["Ni", "4i", 0.2736, 0, 0.376], ["Ni", "4i", 0.4546, 0, 0.2923], ["Pd", "4i", 0.177, 0, 0.8901], ["Pd", "4i", 0.3709, 0, 0.8142]], "relaxed_in": "r²SCAN", "starting_structure": "a calculated one from the Alexandria database"}, "ground_state": {"method": "r²SCAN", "program": "our DFT code", "energy_above_hull_meV_per_atom": 48, "magnetic_order": "ferromagnetic"}, "notes_on_the_results": {"notes": ["Within 1.5 eV of the Fermi level the density of states, per eV and atom and averaged over about 0.1 eV, is highest (2.53) at −1.40 eV. Within 1.5 eV of the Fermi level it is lowest (0.30) at +1.30 eV."]}, "run_times": {"this_property": ["Our DFT code, r²SCAN single point with density of states (11 atoms, 700 k-points, 4,332-point k-mesh for the density of states, spin-polarised): 3.1 min on 16 vCPUs (AMD EPYC)."]}}